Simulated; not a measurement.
{"formula": "MoRhPt2", "space_group": "Pmm2", "property": "electric field gradients and quadrupole couplings", "method": {"name": "r²SCAN", "program": "dft", "known_error": "These runs use's own PAW data, which differ from the ground state's."}, "notes": ["The gradients are for atoms at rest. Vzz is the tensor's principal value of largest size. A coupling is the size of eQVzz/h, for the isotope's tabulated quadrupole moment Q (Stone, IAEA, INDC(NDS)-0833, 2021). A site's number counts its element's sites in the structure's order.", "Spin–orbit coupling is left out, which can move the gradients at and beside Pt. In our tests it moved some heavy elements' by next to nothing, and Bi's in Bi₂Se₃ by over half."], "caution": "Some of these results are doubtful; see the notes after them.", "values": {"sites": {"Mo": {"Vzz_1e21_V_per_m2": 4.11, "asymmetry": 0.64, "isotope": "95Mo", "quadrupole_coupling_size_MHz": 2.19, "highest_NQR_line_MHz": 0.614}, "Rh": {"Vzz_1e21_V_per_m2": 1.39, "asymmetry": 0.42}, "Pt1": {"Vzz_1e21_V_per_m2": 8.82, "asymmetry": 0.26, "Vzz_axis": "along c (towards a neighbouring Mo)"}, "Pt2": {"Vzz_1e21_V_per_m2": 4.86, "asymmetry": 0.17, "Vzz_axis": "along b"}}}, "structure": {"cell": {"a": 2.737, "b": 3.914, "c": 5.538}, "sites": [["Mo", "1a", 0, 0, 0], ["Rh", "1d", 0.5, 0.5, 0.2318], ["Pt", "1a", 0, 0, 0.4864], ["Pt", "1d", 0.5, 0.5, 0.7479]], "relaxed_in": "r²SCAN", "starting_structure": "a calculated one from the Alexandria database"}, "ground_state": {"method": "r²SCAN", "program": "dft", "energy_above_hull_meV_per_atom": 59, "magnetic_order": "none"}, "notes_on_the_results": {"notes": ["By Löwdin's projections in the DFT code, Pt1's d orbitals hold 8.95 electrons, and dxy + dx²−y² − (dxz + dyz)/2 − dz² is +0.07, with z along the axis of Vzz; Pt2's d orbitals hold 8.85 electrons, and dxy + dx²−y² − (dxz + dyz)/2 − dz² is +0.03, with z along the axis of Vzz. These counts move charge from anions to cations, so they compare only between sites with like neighbours, and to about 0.03 electron. A positive imbalance makes Vzz more positive, but uneven p orbitals, which aren't counted, often outweigh it.", "The gradient at Pt1 and Pt2 is what is left of large parts that cancel.", "At Mo and Rh, a coarser mesh of k-points may change the gradient by up to a quarter, or by 0.04 × 10²¹ V/m² where it is small.", "We haven't compared a gradient at Pt1 and Pt2 with measurement, so the known error doesn't cover it."]}, "run_times": {"this_property": ["r²SCAN single point with electric field gradients (4 atoms, 16,240 k-points): 63 s on 16 vCPUs (Intel Xeon).", "r²SCAN single point with electric field gradients on a coarser k-mesh as a check (4 atoms, 6,600 k-points): 2.1 min on 4 vCPUs (Intel Xeon).", "r²SCAN single point (4 atoms, 3,564 k-points): 73 s on 4 vCPUs (Intel Xeon).", "Together these used 30 vCPU-minutes."]}}